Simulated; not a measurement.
{"formula": "CaVO3", "space_group": "C2/m", "property": "relaxed structure and formation energy", "method": {"name": "r²SCAN", "program": "dft", "known_error": "On oxides and halides in our tests, it missed measured formation enthalpies by 0.07 eV per atom and volumes by 1% on average. Its competing phases and elements may have used any of our builds. Put on one zero, their energies agreed within 0.13 meV per atom in nine of ten, but about one magnetic run in fifty ended in another state."}, "notes": ["A learned potential took the relaxation's first steps, and DFT finished it. No distortion of lower symmetry was looked for, except any that an order of spins or orbitals brings, so the crystal may be unstable against one.", "The hull is built from a list of measured and predicted phases of these elements, in the same method. Most of those were relaxed by a learned potential and then loosely by DFT, which in a few left the potential's cell as it was.", "In our tests the cohesive energies of 22 transition metals missed by 0.4 eV per atom on average, and a compound carries its elements' errors in proportion.", "The states at the Fermi level are averaged over about 0.1 eV.", "A label such as O1 counts that element's sites, in the structure's order.", "The formation energy is relative to fcc Ca, bcc V and O₂ molecules.", "Without a U, r²SCAN can turn an insulating oxide or halide with moments into a metal.", "r²SCAN can give a metal moments that are too large, or that the real one lacks, and can choose the wrong order."], "caution": "Some of these results are doubtful; see the notes after them.", "structure": {"cell": {"a": 7.541, "b": 7.474, "c": 5.333, "beta": 134.71}, "sites": [["Ca", "4i", 0.2419, 0, 0.4929], ["V", "4e", 0.25, 0.25, 0], ["O", "4g", 0, 0.21, 0], ["O", "4h", 0, 0.214, 0.5], ["O", "4i", 0.3212, 0, 0.0666]], "relaxed_in": "r²SCAN", "before_relaxation": {"source": "a calculated one from the Alexandria database", "space_group": "P-1", "cell": {"a": 5.327, "b": 5.417, "c": 5.446, "alpha": 119.59, "beta": 119.16, "gamma": 90.26}, "sites": [["Ca", "2i", 0.2472, 0.7639, 0.5088], ["V", "1a", 0, 0, 0], ["V", "1e", 0.5, 0.5, 0], ["O", "2i", 0.2157, 0.1996, 0.5001], ["O", "2i", 0.2484, 0.3399, 0.0735], ["O", "2i", 0.286, 0.7998, 0.9891]]}}, "values": {"formation_energy_eV_per_atom": -3.017, "energy_above_hull_meV_per_atom": 7, "cohesive_energy_eV_per_atom": 6.07, "band_gap_eV": 0.0, "states_at_fermi_level_per_eV_per_atom": 0.29, "unenhanced_sommerfeld_coefficient_mJ_per_K2_per_mol_of_atoms": 0.67, "density_g_per_cm3": 4.32, "volume_Å3_per_atom": 10.68, "magnetic_order": "ferromagnetic", "kind_of_order_is_decided_in_this_method": true, "net_moment_μB_per_formula_unit": 1.0, "dimensions_of_bonding": 3, "is_polar": false, "nearest_neighbours_Å": {"V–O": 1.91, "Ca–O": 2.34}, "neighbours": {"Ca": "11 O at 2.34 to 2.90 Å [1 more O at 3.02 Å]", "V": "6 O at 1.91 Å [VO₆ octahedron]", "O1": "2 V at 1.91 Å (162° apart) and 4 Ca (2 at 2.44 and 2 at 2.90 Å)", "O2": "2 V at 1.91 Å (164° apart) and 4 Ca (2 at 2.45 and 2 at 2.87 Å)", "O3": "2 V at 1.91 Å (157° apart) and 3 Ca (1 at 2.34, 1 at 2.67 and 1 at 2.73 Å)"}, "shortest_distances_of_other_pairs_Å": {"Ca–V": 3.23, "Ca–Ca": 3.7, "V–V": 3.74}, "lowest_mixture_of_other_formulas": [{"formula": "Ca5V3O12", "space_group": "Pnma", "share_of_atoms": 0.571, "formation_energy_eV_per_atom": -3.093, "structure_is_from": "the Materials Project"}, {"formula": "CaV2O5", "space_group": "Pmmn", "share_of_atoms": 0.229, "formation_energy_eV_per_atom": -2.916, "structure_is_from": "the Materials Project"}, {"formula": "CaV2O4", "space_group": "Pnma", "share_of_atoms": 0.2, "formation_energy_eV_per_atom": -2.872, "structure_is_from": "the Materials Project"}], "energy_above_that_mixture_meV_per_atom": -8}, "measured": ["Measured on CaVO3 (Pnma): Sommerfeld coefficient 1.85 mJ/(K² mol of atoms) (below 20 K, by heat-pulse calorimetry, on a polycrystal).", "Measured on CaVO3 (perovskite type, Pnma): density 4.291 g/cm³ (X-ray cell volume)."], "notes_on_the_results": {"notes": ["In r²SCAN+U the crystal comes out antiferromagnetic instead.", "The crystal's structure is within 0.1 Å of space group Imma.", "The crystal's relaxation began in space group P-1 with 10 atoms in the primitive cell, and ended within 0.03 Å of the higher symmetry of space group C2/m.", "Through its 11 O, Ca shares faces with 4 Ca and 6 V, edges with 2 Ca and 2 V, and corners with 10 Ca. Through its 6 O, V shares faces with 6 Ca, edges with 2 Ca, and corners with 6 V (V–O–V 157 to 164°).", "The crystal lies 7 meV per atom above another structure of this formula, one from the Materials Project in space group Pnma. That structure has a formation energy of −3.023 eV per atom and 10.6 Å³ per atom, and is listed with 20 atoms in its primitive cell. On its own mesh of k-points, that structure's gap is zero in r²SCAN (a full calculation may find another magnetic order, and a gap that differs by about 1 eV). The Materials Project or the COD lists a sample in that space group.", "Its electrons could fill whole bands, but these overlap the next by at least 1.41 eV."]}, "run_times": {"relaxation_and_ground_state": ["The learned potential PET-OMat, first guess at the structure, which DFT may not use (10 atoms): 10 s on 4 vCPUs (AMD EPYC).", "r²SCAN single point, 2 runs (10 atoms): 13 s (210 k-points, light settings) and 20 s (108 k-points, spin-polarised) on 4 vCPUs (AMD EPYC).", "r²SCAN single point, 16 runs (spin-polarised, light settings): from 8 s (10 atoms, 192 k-points) to 21 s (20 atoms, 96 k-points) on 16 vCPUs (AMD EPYC), summing to 3.6 min.", "r²SCAN relaxation, 6 runs: from 25 s (10 atoms, 7×7×7 k-mesh, 9 steps) to 88 s (20 atoms, 500 k-points, spin-polarised, 10 steps) on 16 vCPUs (AMD EPYC), summing to 7.1 min.", "r²SCAN single point with band energies, 2 runs (10 atoms, 10×10×10 k-mesh, spin-polarised): 29 s (bands at 37 k-points) and 49 s (bands at 1,063 k-points) on 16 vCPUs (AMD EPYC).", "Together these used 3.2 vCPU-hours."]}}